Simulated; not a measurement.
{"formula": "Fe2SeS", "space_group": "P4mm", "property": "relaxed structure and formation energy", "method": {"name": "r²SCAN+rVV10", "program": "dft", "known_error": "On layered crystals in our tests, it missed measured formation enthalpies by 0.08 eV per atom and volumes by 1.9% on average. Its competing phases and elements may have used any of our builds. Put on one zero, their energies agreed within 0.13 meV per atom in nine of ten, but about one magnetic run in fifty ended in another state."}, "notes": ["A learned potential took the relaxation's first steps, and DFT finished it. No distortion of lower symmetry was looked for, except any that an order of spins or orbitals brings, so the crystal may be unstable against one.", "The hull is built from a list of measured and predicted phases of these elements, in the same method. Most of those were relaxed by a learned potential and then loosely by DFT, which in a few left the potential's cell as it was.", "In our tests the cohesive energies of 22 transition metals missed by 0.4 eV per atom on average, and a compound carries its elements' errors in proportion.", "Its gap is called direct or indirect in the zone of the magnetic cell, which is twice as large as the crystal's primitive cell and folds its bands.", "In square sheets of Fe in tetrahedra, r²SCAN gives moments that are too large, and often a gap. Real crystals with such sheets are mostly metals, with smaller moments or, as in FeSe and LiFeAs, no magnetic order.", "r²SCAN+rVV10 can choose the wrong magnetic order, or give one to a crystal that really has none."], "caution": "Some of these results are doubtful; see the notes after them.", "values": {"formation_energy_eV_per_atom": -0.457, "energy_above_hull_meV_per_atom": 0, "cohesive_energy_eV_per_atom": 4.36, "band_gap_eV": 0.6, "gap_is_direct": false, "least_direct_gap_eV": 0.69, "density_g_per_cm3": 4.7, "volume_Å3_per_atom": 19.65, "magnetic_order": "antiferromagnetic", "kind_of_order_is_decided_in_this_method": true, "net_moment_μB_per_formula_unit": 0.0, "dimensions_of_bonding": 2, "is_polar": true, "nearest_neighbours_Å": {"Fe–S": 2.29, "Fe–Se": 2.42}, "neighbours": {"Fe": "2 S at 2.29 Å, 2 Se at 2.42 Å and 4 Fe at 2.73 Å [FeS₂Se₂ tetrahedron, angles 106 to 115°]", "Se": "4 Fe at 2.42 Å", "S": "4 Fe at 2.29 Å"}, "lowest_mixture_of_other_formulas": [{"formula": "FeS", "space_group": "P4/nmm", "share_of_atoms": 0.5, "formation_energy_eV_per_atom": -0.532, "structure_is_from": "the Materials Project"}, {"formula": "FeSe", "space_group": "P4/nmm", "share_of_atoms": 0.5, "formation_energy_eV_per_atom": -0.382, "structure_is_from": "the Materials Project"}], "energy_above_that_mixture_meV_per_atom": 0}, "structure": {"cell": {"a": 3.865, "c": 5.262}, "sites": [["Fe", "2c", 0.5, 0, 0], ["Se", "1a", 0, 0, 0.277], ["S", "1b", 0.5, 0.5, 0.7658]], "relaxed_in": "r²SCAN+rVV10", "before_relaxation": {"source": "a calculated one from the Open Quantum Materials Database", "space_group": "P4mm", "cell": {"a": 3.638, "c": 5.461}, "sites": [["Fe", "2c", 0.5, 0, 0], ["Se", "1a", 0, 0, 0.2598], ["S", "1b", 0.5, 0.5, 0.7869]]}}, "notes_on_the_results": {"notes": ["Through its 2 Se and 2 S, Fe shares edges with 4 Fe, and corners with 4 Fe (Fe–Se/S–Fe 106 to 115°).", "The strongest bonds, judged by their lengths, form layers, and the shortest contact between those is Se–S at 3.75 Å.", "The formation energy is relative to ferromagnetic bcc Fe, trigonal Se and orthorhombic S₈.", "Another structure of this formula, one from the Materials Project in space group Pmc2_1, lies 96 meV per atom above the crystal.", "In its magnetic order, a distortion strains the crystal by up to 2.3%, which is averaged out in the structure that is given."]}, "run_times": {"relaxation_and_ground_state": ["The learned potential PET-OMat, first guess at the structure, which DFT may not use (4 atoms): 8 s on 4 vCPUs (Intel Xeon).", "r²SCAN+rVV10 single point, 21 runs: from 6 s (4 atoms, 150 k-points, spin-polarised) to 37 s (8 atoms, 245 k-points, spin-polarised, light settings) on 4 vCPUs (AMD EPYC), summing to 5.5 min.", "r²SCAN+rVV10 single point, 6 runs (16 atoms, spin-polarised, light settings): from 10 s (5×5×5 k-mesh) to 13 s (128 k-points) on 16 vCPUs (AMD EPYC), summing to 68 s.", "r²SCAN+rVV10 relaxation, 2 runs (4 atoms, 500 k-points, spin-polarised, 7 steps): 22 to 29 s each on 4 vCPUs (AMD EPYC).", "r²SCAN+rVV10 relaxation, 16 runs (spin-polarised): from 9 s (8 atoms, 108 k-points, 2 steps) to 48 s (16 atoms, 144 k-points, 8 steps) on 16 vCPUs (AMD EPYC), summing to 5.7 min.", "r²SCAN+rVV10 single point, 3 runs (spin-polarised, light settings): from 21 s to 28 s (both of those: 4 atoms, 392 k-points) on 4 vCPUs (AMD EPYC), summing to 71 s.", "r²SCAN+rVV10 single point with band energies, 3 runs (8 atoms, 245 k-points, spin-polarised): from 8 s (bands at 11 k-points) to 23 s (bands at 143 k-points) on 16 vCPUs (AMD EPYC), summing to 45 s.", "Together these used 2.5 vCPU-hours."]}}